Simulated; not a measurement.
{"formula": "RbCoFe2Cl8", "space_group": "P-1", "property": "magnetic ordering temperature, exchange couplings and magnons", "method": {"name": "r²SCAN linear response, with a classical Monte Carlo", "program": "The DFT code and UppASD 6.0.2"}, "notes": ["These values belong to the calculated collinear order, which may well not be the real one, and another order would have others.", "The spins are turned slightly, with all the electrons free to relax, and the energy is mapped on E = −Σ J e·e over pairs of unit vectors, so a positive J favours parallel spins.", "In a ferrimagnet the Curie–Weiss temperature describes only the susceptibility far above the transition, and says little about the transition itself.", "The response leaves out the U with which the crystal was relaxed.", "The Curie–Weiss temperature is much rougher than an ordering temperature, and can have the wrong sign where couplings compete.", "A coupling's neighbours are the number of such pairs that an atom of its first site has, on average.", "An element's sites are numbered as they come in the structure.", "The remaining notes are on the crystal's structure and ground state.", "The crystal's structure is within 0.1 Å of space group C2/m.", "r²SCAN+U+rVV10 can choose the wrong magnetic order, or give one to a crystal that really has none.", "With a U, an order of the d orbitals can distort a crystal far more than it really does."], "caution": "Some of these results are doubtful; see the notes after them.", "structure": {"cell": {"a": 6.111, "b": 6.157, "c": 9.09, "alpha": 81.9, "beta": 81.6, "gamma": 69.06}, "sites": [["Rb", "1a", 0, 0, 0], ["Co", "1b", 0, 0, 0.5], ["Fe", "2i", 0.3926, 0.3929, 0.2909], ["Cl", "2i", 0.2103, 0.7222, 0.6982], ["Cl", "2i", 0.2372, 0.2374, 0.5034], ["Cl", "2i", 0.276, 0.7875, 0.3008], ["Cl", "2i", 0.3235, 0.3166, 0.0743]], "relaxed_in": "r²SCAN+U+rVV10 (U = 2.3 eV on Co and 2.5 eV on Fe)", "starting_structure": "a calculated one from the Alexandria database"}, "values": {"curie_temperature_K": 110, "mean_field_temperature_K": 192, "curie_weiss_temperature_K": -131, "model_keeps_the_order": true, "magnon_bandwidth_meV": 47, "spin_wave_stiffness_meV_Å2": 98, "exchange_stiffness_pJ_per_m": 0.75, "mean_spins_with_what_they_induce_μB": {"Co": 2.87, "Fe": 4.44}, "chief_couplings": [{"pair": "Co–Fe", "distance_Å": 4.09, "neighbours": 2, "spins": "opposed", "J_meV": -7.4}, {"pair": "Co–Fe", "distance_Å": 4.19, "neighbours": 4, "spins": "opposed", "J_meV": -13.1}, {"pair": "Co–Fe", "distance_Å": 7.87, "neighbours": 2, "spins": "opposed", "J_meV": -0.24}, {"pair": "Fe–Fe", "distance_Å": 6.11, "neighbours": 2, "spins": "parallel", "J_meV": 0.9}, {"pair": "Fe–Fe", "distance_Å": 6.16, "neighbours": 2, "spins": "parallel", "J_meV": 1.0}, {"pair": "Fe–Fe", "distance_Å": 6.95, "neighbours": 2, "spins": "parallel", "J_meV": -1.0}]}, "ground_state": {"method": "r²SCAN+U+rVV10", "program": "dft", "energy_above_hull_meV_per_atom": 86, "magnetic_order": "ferrimagnetic", "kind_of_order_is_decided_in_this_method": false}, "notes_on_the_results": {"notes": ["An oxide or a halide without a gap is often a false metal, whose couplings can be far from the real crystal's.", "In this calculation it is a metal. The moment on Cl4 (0.20 μB) counts as induced, and not as a spin. Induced moments are by Hirshfeld's partitioning.", "All of one atom's couplings add up to: Co +67.5, Fe +37.6 meV. In such a sum each counts as positive where it favours this order. The model fades them out between 12 and 24 Å, and each sum is of the faded ones, though the chief couplings are given whole. In the model, parallel spins lie 46 meV per spin above this order, with the structure held.", "In the model this order is stable against every small turn, so no spiral, canting or other order lies lower.", "The magnons are from linear spin-wave theory without anisotropy. Their stiffness is the geometric mean of three principal values that run from 32 to 200 meV Å². The higher magnons would be broadened by the electrons' spin flips.", "The response is on a k-mesh of 315 points, with a smearing of 0.1 eV.", "A metal's distant couplings converge slowly. In our test on 142 metals of up to 16 atoms, by the force theorem, a k-mesh 1.5 times as fine, with the couplings faded out by 36 Å, changed the mean-field temperature by a median 1%. It changed those stiffnesses and magnon speeds that we would give as values by a median 3%, and one in ten by over 14%, and it reversed the order's stability against small turns in 9 of the metals.", "The remaining notes are on the crystal's structure and ground state.", "The crystal's relaxation began in space group C2/m with 12 atoms in the primitive cell, and didn't keep that symmetry.", "The magnetic order is undecided, since the lowest states are too close to rank with confidence.", "The ground state's Fermi level lies about 0.2 eV above a gap of about 1.2 eV, with 1 electron between them for every 12 atoms, and about 0.2 eV below a gap of about 1.5 eV, with 1 hole between them for every 12 atoms.", "The crystal comes out as a metal with its U, which suits insulators: a U favours moments, and an order of charges or orbitals that would open a gap can be missed."]}, "run_times": {"this_property": ["r²SCAN single point (12 atoms, 60 k-points, spin-polarised, light settings): 19 s on 16 vCPUs (Intel Xeon).", "r²SCAN single point with exchange couplings (12 atoms, 315 k-points, spin-polarised): 4.5 min on 16 vCPUs (Intel Xeon).", "UppASD, classical Heisenberg Monte Carlo temperature scan with the model's ground state and spin waves (3 spins and 823 couplings per cell, supercells of some thousands of spins): 2.0 min on 2 vCPUs (Intel Xeon).", "Together these used 81 vCPU-minutes."]}}